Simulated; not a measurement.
{"formula": "CsIn2ZrCl8", "space_group": "P-1", "property": "plasma frequency and Fermi velocity", "method": {"name": "r²SCAN+rVV10", "program": "The DFT code and BoltzTraP2 26.3.1", "known_error": "In our tests on 28 metals, its plasma frequencies missed the measured ones by 13% in the median and were mostly too high, most of all in the magnets Fe and FeSn, at 1.7 and 2.6 times the measured."}, "notes": ["BoltzTraP2 interpolated the bands from 788 irreducible k-points. The sums over the Fermi surface are at 300 K, without spin–orbit coupling. The plasma frequency is Drude's, unscreened. All electrons are taken to have one mean free path λ, which isn't calculated. Correlations that make electrons heavier are left out."], "caution": "Some of these results are doubtful; see the notes after them.", "values": {"plasma_frequency_eV": 1.19, "rms_fermi_velocity_1e5_m_per_s": 2.63, "resistivity_times_mean_free_path_1e-16_ohm_m2": 92.3, "lowest_plasma_frequency_eV": 0.13, "highest_plasma_frequency_eV": 1.84, "resistivity_times_mean_free_path_along_best_axis_1e-16_ohm_m2": 38.3, "resistivity_times_mean_free_path_along_worst_axis_1e-16_ohm_m2": null}, "structure": {"cell": {"a": 6.937, "b": 6.655, "c": 8.093, "alpha": 99.03, "beta": 91.91, "gamma": 93.3}, "sites": [["Cs", "1a", 0, 0, 0], ["In", "2i", 0.2854, 0.509, 0.4989], ["Zr", "1e", 0.5, 0.5, 0], ["Cl", "2i", 0.0137, 0.7517, 0.5906], ["Cl", "2i", 0.2095, 0.6001, 0.1567], ["Cl", "2i", 0.2951, 0.287, 0.773], ["Cl", "2i", 0.5164, 0.2138, 0.1587]], "relaxed_in": "r²SCAN+rVV10", "starting_structure": "a calculated one from the Alexandria database"}, "ground_state": {"method": "r²SCAN+rVV10", "program": "dft", "energy_above_hull_meV_per_atom": 74, "magnetic_order": "none"}, "notes_on_the_results": {"notes": ["The plasma frequency is 1.84 eV along a, 0.92 at 2° from c and 0.13 normal to the ac plane, with a root mean square of 1.19. On their own k-mesh, these sums have 0.24 states per eV and atom at the Fermi level.", "The resistivity times λ is 38.3 × 10⁻¹⁶ Ω m² along a, 161 at 2° from c and 6400 normal to the ac plane, with a harmonic mean of 92.3. A product of over 999 isn't given as a value, since it is only rough, and the k-mesh's noise can make it far too low.", "A plasma frequency under 0.2 eV may be mostly the k-mesh's noise.", "The remaining notes are on the crystal's structure and ground state.", "The crystal's relaxation moved far from the starting structure.", "The ground state's Fermi level lies about 0.4 eV above a gap of about 1.6 eV, with 1 electron between them for every 12 atoms, and about 0.4 eV below a gap of about 0.7 eV, with 1 hole between them for every 12 atoms.", "In our runs, under 1% of the halogen-rich crystals that began from a measured structure were metals without moments. So the real crystal may distort, split its valences or take moments, and have a gap, though HSE06 seldom opened one in such a metal's own structure."]}, "run_times": {"this_property": ["r²SCAN+rVV10 single point with band energies, 5 runs (12 atoms, 120 k-points): from 16 s (bands at 99 k-points) to 40 s (bands at 320 k-points) on 16 vCPUs (Intel Xeon), summing to 2.5 min.", "BoltzTraP2, band interpolation and Boltzmann transport, 3 runs (12 atoms, 1 band): from 2 s (282 irreducible k-points) to 3 s (99 irreducible k-points) on 4 vCPUs (Intel Xeon), summing to 7 s.", "Together these used 40 vCPU-minutes."]}}